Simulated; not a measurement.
{"formula": "PS2", "space_group": "C2", "property": "refractive index and optical absorption", "method": {"name": "r²SCAN+rVV10 by independent particles, moved to HSE06's gap, without excitons, local fields, phonons or spin–orbit coupling", "program": "dft", "known_error": "In our tests on 54 crystals with direct gaps over 1.2 eV, it missed the refractive index measured below the gap by 3% on average, while Abbe numbers were about a quarter too high, and absorption near the edge was often only half the measured."}, "notes": ["Local fields would lower the index and the absorption most for light polarised perpendicular to its layers. In our tests on four layered semiconductors, that index less the one within the layers was 0.2 to 0.6 too high, so a large birefringence may be half the real one, and a small one many times too small or of the wrong sign.", "The onsets share the error of HSE06's gap. In our tests on 150 semiconductors to which it gave 1 to 4 eV, HSE06 missed the measured gap by 0.3 eV on average, and was up to about 1 eV too narrow in ionic ones.", "Coordinates of k are in the reciprocal axes of the conventional cell.", "The remaining notes are on the crystal's structure and ground state.", "The gap in r²SCAN+rVV10 is typically 20 to 30% too narrow, by our tests."], "structure": {"cell": {"a": 13.718, "b": 4.229, "c": 11.312, "beta": 122.64}, "sites": [["P", "4c", 0.1393, 0, 0.4524], ["P", "4c", 0.1833, 0.8452, 0.0498], ["S", "4c", 0.0302, 0.1299, 0.9337], ["S", "4c", 0.089, 0.2831, 0.5682], ["S", "4c", 0.1748, 0.6759, 0.8668], ["S", "4c", 0.2047, 0.3332, 0.3662]], "relaxed_in": "r²SCAN+rVV10", "starting_structure": "a calculated one from the Alexandria database"}, "values": {"refractive_index_at_long_wavelengths": 2.51, "electronic_permittivity": 6.29, "refractive_index_at_589_nm": 2.67, "refractive_index_at_589_nm_by_polarisation": {"perpendicular to the ab plane": 2.44, "along b": 2.61, "along a": 2.95}, "birefringence_at_long_wavelengths": 0.406, "birefringence_at_589_nm": 0.507, "abbe_number": 11, "onset_of_direct_absorption_at_1_per_μm_eV": 3.11, "onset_above_band_gap_eV": 0.36, "onset_of_direct_absorption_at_10_per_μm_eV": 3.41, "direct_absorption_at_589_nm_per_μm": 0, "efficiency_of_an_ideal_solar_cell_0.5_μm_thick_by_direct_absorption_percent": 3.1}, "ground_state": {"method": "r²SCAN+rVV10", "program": "dft", "energy_above_hull_meV_per_atom": 98, "magnetic_order": "none"}, "notes_on_the_results": {"notes": ["Every transition is moved up by 0.74 eV, which makes the least direct gap 3.06 eV, as in HSE06. The band gap in HSE06 is 2.75 eV, and without phonons nothing is absorbed between the two.", "The transition across r²SCAN+rVV10's least direct gap, at the zone-boundary point k = (1, 0, −0.5), is weak: its Kane energy 2|p|²/m is 0.46 eV, as a mean over polarisations. The first transition at that point whose mean Kane energy is 1 eV or more lies 0.34 eV higher.", "Some polarisation reaches 1 per μm at 3.07 eV, and at 3.24 eV all of them do, a spread of 0.17 eV. The first polarisation lies at 11° from c and the last nearly perpendicular to the bc plane, 75° apart.", "Up to 10 eV, the mean ε₂, smoothed by 0.1 eV, has peaks of 9.4 at 4.9 eV, 6.3 at 6.9 eV and 8.1 at 9.2 eV.", "Sunlight (AM1.5G) offers 3.5 mA/cm² above the band gap of 2.75 eV, of which a film 500 nm thick on a mirror, with no reflection at its front, absorbs 1.4 by direct transitions. With only the radiative loss of a perfect absorber with that gap, a film's efficiency would be 3.1%. With so indirect a gap a real film also absorbs with a phonon's help, as silicon does, and could be far more efficient."]}, "run_times": {"this_property": ["HSE06 single point with band energies (12 atoms, 36 k-points, bands at 4 k-points): 20 s on 16 vCPUs (AMD EPYC).", "r²SCAN+rVV10 single point with independent-particle optics (12 atoms, 81 k-points, 86 bands, k·p interpolation between the k-points): 47 s on 4 vCPUs (AMD EPYC).", "r²SCAN+rVV10 single point with independent-particle optics (12 atoms, 81 k-points, 1 k-point for the optics, 21 empty bands): 37 s on 4 vCPUs (AMD EPYC).", "Together these used 11 vCPU-minutes."]}}